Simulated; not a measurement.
{"material": "amorphous NdScO₃ on 4H-SiC", "family": "amorphous insulators on GaN and silicon carbide", "design": {"channel": "4H-SiC", "host": "Sc", "guest": "Nd", "share": 0.5, "nitrogen": 0}, "what": "one cell of amorphous NdScO₃", "formula": "Nd20Sc20O60", "method": "Quenched from the melt with the learned potential PET-MAD, which also gave the vibrations, and relaxed with its cell in r²SCAN (our DFT code). The gap with vibrations is from one snapshot, so its difference from the gap at rest is noisy. A gap is at Γ. It passes over one filled level for every 20 anions, and up to as many empty ones that are spread over fewer than ten atoms. The optical permittivity is from r²SCAN in VASP.", "check_against_measurements": {"summary": "Barriers for holes were compared with 18 photoemission values from three groups, mostly of simple oxides on GaN. A change of insulator within one group's values was 0.63 eV off, against 1.03 eV for predicting no change, but among the metal oxides alone it was hardly better than predicting no change. Barriers for electrons failed the same check (1.6 eV off, no better than no change), and oxynitrides, the interface's own dipole and the other properties are unchecked.", "properties": {"barrier for holes": {"bar": "missed, with an error in a change of 0.63 eV, where 0.5 was allowed and predicting no change gives 1.03", "least_change_taken_as_resolved": "0.65 eV"}}, "failed": {"barrier for electrons": "an error in a change of 1.63 eV, against a bar of 0.50 and 1.60 for predicting no change"}}, "known_limit": "Against 12 measured cases on GaN and SiC, ten of this method's conduction edges were within about 0.8 eV, as often high as low. MgO's was about 3 eV too low, and that of an oxide of Al and Ti 1.5 eV too high. So a change in the barrier for electrons between insulators was no better than predicting none. Where our DFT code holds a lanthanide's 4f shell in the core, it uses pslibrary's PAW files with an added f projector. That projector was set by agreement with VASP, so a repeat in VASP isn't wholly independent.", "caveats": ["The learned potential treated Nd as La. DFT has Nd with its 4f shell in the core, so the edges leave out any 4f levels.", "By our own rule, a cell is partly crystallised if its cations' strongest Bragg peak is over half a perfect crystal's. Glassy ones have 0.15 to 0.4 of it, and some lie between.", "The hybrid's gaps of these glasses can miss those of real films by about 2 eV either way. Silica's is 9.9 eV against a measured 8.9 (Afanas'ev and Stesmans, 2000), and MgO's barriers on GaN are 2.3 eV for holes and 0.1 for electrons, against a measured 1.2 and 2.8 (Supardan and colleagues, 2019)."], "quench_ps": 13.8, "partly_crystallised": false, "density_g_cm3": 5.375, "optical_permittivity_zz": 4.138, "gap_ev": {"r2scan": 3.871, "hse06": 4.865, "dielectric_dependent_pbe0": 5.531, "dielectric_dependent_pbe0_with_vibrations": 5.217}, "cations": {"Nd": {"anions_around": 6.6, "median_bond_angstrom": 2.419}, "Sc": {"anions_around": 5.7, "median_bond_angstrom": 2.099}}, "largest_force_left_ev_angstrom": 0.044, "structure_from_learned_potential": {"lattice_angstrom": [[11.492, 0.0, 0.0], [0.0, 11.492, 0.0], [0.0, 0.0, 11.492]], "sites_fractional": [["O", 0.7104, 0.4984, 0.6757], ["Nd", 0.0997, 0.6571, 0.3621], ["Nd", 0.0243, 0.2609, 0.4059], ["Nd", 0.7887, 0.5956, 0.1631], ["O", 0.8714, 0.1327, 0.4134], ["O", 0.5148, 0.0138, 0.1334], ["O", 0.4197, 0.5172, 0.4302], ["Nd", 0.6219, 0.4743, 0.4602], ["Nd", 0.0267, 0.5569, 0.6408], ["Sc", 0.7373, 0.057, 0.4974], ["O", 0.355, 0.6539, 0.98], ["O", 0.4785, 0.3911, 0.6051], ["Nd", 0.9265, 0.9189, 0.1458], ["Sc", 0.5194, 0.2216, 0.5918], ["O", 0.1094, 0.9132, 0.7511], ["O", 0.536, 0.7696, 0.1825], ["O", 0.2941, 0.8887, 0.8881], ["O", 0.9318, 0.4774, 0.0638], ["Nd", 0.331, 0.3654, 0.3183], ["O", 0.1647, 0.4859, 0.9875], ["Sc", 0.6432, 0.9097, 0.2216], ["Nd", 0.5389, 0.4041, 0.0973], ["O", 0.6702, 0.242, 0.0781], ["O", 0.5382, 0.0472, 0.8878], ["O", 0.3803, 0.5942, 0.7173], ["Sc", 0.1275, 0.8328, 0.925], ["O", 0.6772, 0.4505, 0.2558], ["Sc", 0.0581, 0.388, 0.1344], ["O", 0.6037, 0.2404, 0.7528], ["Nd", 0.2769, 0.7721, 0.6376], ["O", 0.681, 0.6701, 0.4538], ["O", 0.4005, 0.9303, 0.3421], ["Sc", 0.8335, 0.7448, 0.4004], ["O", 0.9091, 0.6096, 0.3121], ["O", 0.1306, 0.6752, 0.8186], ["O", 0.6157, 0.0354, 0.3592], ["O", 0.1352, 0.1406, 0.7], ["Nd", 0.9465, 0.0449, 0.7962], ["O", 0.7807, 0.7982, 0.2377], ["O", 0.9538, 0.3897, 0.5437], ["O", 0.5027, 0.2697, 0.2546], ["Sc", 0.4528, 0.972, 0.5051], ["Sc", 0.7783, 0.821, 0.9049], ["O", 0.6699, 0.2661, 0.4957], ["Sc", 0.4554, 0.1006, 0.2765], ["O", 0.9625, 0.717, 0.5291], ["Nd", 0.4376, 0.7064, 0.3388], ["O", 0.1302, 0.9713, 0.092], ["O", 0.9435, 0.2548, 0.8172], ["Nd", 0.6571, 0.7845, 0.6267], ["O", 0.2311, 0.3265, 0.4982], ["O", 0.9464, 0.8927, 0.9391], ["Sc", 0.67, 0.067, 0.7658], ["O", 0.8488, 0.6703, 0.9654], ["O", 0.934, 0.504, 0.8119], ["O", 0.2597, 0.7248, 0.2452], ["O", 0.7676, 0.0422, 0.1706], ["O", 0.4351, 0.3587, 0.9181], ["O", 0.2843, 0.1415, 0.2209], ["Nd", 0.8144, 0.3144, 0.6608], ["O", 0.6926, 0.4533, 0.9438], ["O", 0.005, 0.8618, 0.3259], ["O", 0.3148, 0.9782, 0.6153], ["O", 0.2799, 0.1423, 0.9137], ["O", 0.5884, 0.0306, 0.6076], ["Nd", 0.7328, 0.2258, 0.2794], ["Sc", 0.2039, 0.1235, 0.069], ["Sc", 0.2544, 0.6012, 0.1142], ["Sc", 0.7735, 0.5654, 0.8416], ["O", 0.3896, 0.5101, 0.1848], ["Nd", 0.0131, 0.9268, 0.5231], ["Sc", 0.2541, 0.0227, 0.7741], ["O", 0.7791, 0.1072, 0.9076], ["Nd", 0.8401, 0.2982, 0.9859], ["O", 0.2011, 0.5981, 0.5354], ["Nd", 0.4665, 0.8401, 0.0003], ["O", 0.0983, 0.7116, 0.0534], ["O", 0.1826, 0.8278, 0.4719], ["Nd", 0.1431, 0.2957, 0.8341], ["Sc", 0.2538, 0.1567, 0.5571], ["O", 0.7632, 0.9108, 0.758], ["Nd", 0.2074, 0.9399, 0.2952], ["O", 0.4682, 0.7988, 0.5441], ["O", 0.3709, 0.1856, 0.701], ["O", 0.4105, 0.1476, 0.4619], ["O", 0.157, 0.4681, 0.2501], ["O", 0.0843, 0.2441, 0.0341], ["O", 0.1999, 0.4507, 0.7282], ["Sc", 0.2645, 0.5695, 0.853], ["O", 0.1333, 0.0849, 0.4432], ["O", 0.6755, 0.8849, 0.0231], ["O", 0.9335, 0.2961, 0.2251], ["Sc", 0.6555, 0.0707, 0.0293], ["Sc", 0.0155, 0.5927, 0.9542], ["Nd", 0.5345, 0.4696, 0.7802], ["O", 0.7956, 0.8926, 0.5003], ["Sc", 0.3134, 0.4717, 0.5853], ["O", 0.8136, 0.1116, 0.6537], ["O", 0.662, 0.7016, 0.8181], ["Sc", 0.4461, 0.1965, 0.8541]]}, "structure_after_r2scan": {"lattice_angstrom": [[11.395, 0.134, -0.13], [0.134, 11.227, -0.241], [-0.13, -0.241, 11.464]], "sites_fractional": [["O", 0.7103, 0.4912, 0.6774], ["Nd", 0.1069, 0.6607, 0.3678], ["Nd", 0.0243, 0.2635, 0.4017], ["Nd", 0.7858, 0.591, 0.162], ["O", 0.8745, 0.1374, 0.4184], ["O", 0.5085, 0.0085, 0.129], ["O", 0.4191, 0.52, 0.4314], ["Nd", 0.617, 0.4709, 0.4623], ["Nd", 0.0311, 0.5603, 0.6427], ["Sc", 0.7391, 0.0585, 0.4934], ["O", 0.351, 0.6581, 0.9875], ["O", 0.4794, 0.3932, 0.602], ["Nd", 0.9325, 0.897, 0.1411], ["Sc", 0.5203, 0.2217, 0.5903], ["O", 0.1079, 0.9113, 0.7436], ["O", 0.5451, 0.7567, 0.1784], ["O", 0.2961, 0.8884, 0.8826], ["O", 0.9283, 0.4756, 0.056], ["Nd", 0.3308, 0.3677, 0.3173], ["O", 0.1637, 0.4828, 0.9885], ["Sc", 0.6486, 0.9043, 0.2151], ["Nd", 0.5387, 0.4067, 0.1014], ["O", 0.6642, 0.2401, 0.0803], ["O", 0.5367, 0.0513, 0.882], ["O", 0.38, 0.5933, 0.725], ["Sc", 0.1295, 0.8324, 0.9233], ["O", 0.676, 0.452, 0.2578], ["Sc", 0.0508, 0.3906, 0.1405], ["O", 0.6016, 0.2467, 0.7555], ["Nd", 0.2782, 0.7718, 0.6436], ["O", 0.6891, 0.6628, 0.4568], ["O", 0.4064, 0.9245, 0.3398], ["Sc", 0.8383, 0.7355, 0.4016], ["O", 0.9209, 0.6026, 0.3042], ["O", 0.1314, 0.6718, 0.8208], ["O", 0.6237, 0.0424, 0.3478], ["O", 0.1269, 0.144, 0.6993], ["Nd", 0.943, 0.0442, 0.7955], ["O", 0.7866, 0.7906, 0.2358], ["O", 0.959, 0.3912, 0.5451], ["O", 0.503, 0.2706, 0.2561], ["Sc", 0.4452, 0.9657, 0.509], ["Sc", 0.7786, 0.8245, 0.8993], ["O", 0.6708, 0.2653, 0.4954], ["Sc", 0.4563, 0.099, 0.2787], ["O", 0.9705, 0.7174, 0.5273], ["Nd", 0.4386, 0.7032, 0.3325], ["O", 0.1322, 0.9697, 0.0963], ["O", 0.9336, 0.2568, 0.8237], ["Nd", 0.6594, 0.787, 0.6211], ["O", 0.2272, 0.3289, 0.4897], ["O", 0.9506, 0.8928, 0.9331], ["Sc", 0.6697, 0.0709, 0.7643], ["O", 0.8464, 0.6758, 0.9728], ["O", 0.9351, 0.508, 0.8066], ["O", 0.2572, 0.7297, 0.2492], ["O", 0.775, 0.0363, 0.1653], ["O", 0.4303, 0.3764, 0.9177], ["O", 0.28, 0.1495, 0.2256], ["Nd", 0.823, 0.3153, 0.6567], ["O", 0.69, 0.4598, 0.9546], ["O", 0.0145, 0.8615, 0.3227], ["O", 0.3151, 0.9811, 0.6207], ["O", 0.275, 0.1529, 0.9144], ["O", 0.5895, 0.0265, 0.6017], ["Nd", 0.7315, 0.2225, 0.2789], ["Sc", 0.2026, 0.1237, 0.0705], ["Sc", 0.2518, 0.6022, 0.117], ["Sc", 0.7732, 0.5633, 0.8463], ["O", 0.3905, 0.5151, 0.1908], ["Nd", 0.0169, 0.933, 0.5187], ["Sc", 0.2489, 0.0262, 0.7743], ["O", 0.7781, 0.1006, 0.9107], ["Nd", 0.8365, 0.2905, 0.9958], ["O", 0.2006, 0.6002, 0.5415], ["Nd", 0.4675, 0.8335, 0.9997], ["O", 0.0922, 0.7183, 0.0571], ["O", 0.1904, 0.8319, 0.4739], ["Nd", 0.1303, 0.3007, 0.8417], ["Sc", 0.2497, 0.1639, 0.5595], ["O", 0.768, 0.9103, 0.7522], ["Nd", 0.2078, 0.9416, 0.2967], ["O", 0.4669, 0.7908, 0.5464], ["O", 0.3681, 0.1983, 0.6999], ["O", 0.4077, 0.1449, 0.4632], ["O", 0.1597, 0.4713, 0.2521], ["O", 0.0754, 0.2425, 0.0359], ["O", 0.1989, 0.4433, 0.7274], ["Sc", 0.2692, 0.5606, 0.8568], ["O", 0.1327, 0.0861, 0.4406], ["O", 0.6719, 0.8792, 0.0205], ["O", 0.9252, 0.2977, 0.2224], ["Sc", 0.652, 0.0672, 0.0278], ["Sc", 0.0147, 0.5935, 0.9544], ["Nd", 0.5383, 0.4697, 0.7802], ["O", 0.7994, 0.8912, 0.4967], ["Sc", 0.312, 0.4693, 0.5882], ["O", 0.8137, 0.11, 0.6541], ["O", 0.662, 0.7024, 0.81], ["Sc", 0.442, 0.2063, 0.8545]]}, "run_times": ["r²SCAN and HSE06 on the channel's crystal in our DFT code (8 atoms): 8 s on 16 vCPUs (Intel Xeon).", "melt, quench and vibrations of the glass with PET-MAD, 6 runs (100 atoms): 2,525 to 7,124 s each on 4 vCPUs (AMD EPYC).", "r²SCAN relaxation of the glass in our DFT code, 6 runs (100 atoms): 123 to 867 s each on 16 vCPUs (AMD EPYC, Intel Xeon).", "levels of the glass in our DFT code, once with HSE06 and twice with dielectric-dependent PBE0, 6 runs (100 atoms): 252 to 1,923 s each on 16 vCPUs (AMD EPYC).", "melt and quench of the insulator on the channel with PET-MAD, 10 runs (275 atoms): 796 to 2,896 s each on 16 vCPUs (AMD EPYC, Intel Xeon).", "r²SCAN relaxation of the stack in our DFT code, 10 runs (371 atoms): 306 to 599 s each on 16 vCPUs (Intel Xeon)."]}